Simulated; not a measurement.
{"formula": "PtInGa", "space_group": "P-62m", "property": "orbital make-up of the electronic states", "method": {"name": "r²SCAN, with Löwdin's projections of the states", "program": "our DFT code", "known_error": "In our tests on 61 crystals, our DFT code and VASP agreed within 0.05 eV on a centre and 1 point on a share nine times in ten, but another choice of orbitals often changes a share by 10 to 60% of itself, and typically moves a centre by 0.1 eV, or by 0.3 for an early metal's d and 0.7 for a metal's p."}, "notes": ["Our DFT code projects the states on free atoms' orbitals, made orthogonal by Löwdin's method, and our own script averages over energy, so counts and shares are approximate.", "A shell's centre is the mean energy of the middle 80% of its filled states, over all its element's atoms, and its marks are the means around their 10% and 90% points. Its count includes its share of the bonds, so a formally empty shell has one too.", "Energies are from the Fermi level, and states are counted down to −12 eV, or −17 for In 5s, In 5p, Ga 4s and Ga 4p. A shell may have gaps between its marks, so its centre is a mean and needn't be a level. Weight in a distant band can pull a mark far out, and the centre too.", "Densities of states are of both spins, and are converged to about 5%, except beside narrow peaks and in dips. Those at the Fermi level are averaged over about 0.1 eV, so beside a steep edge they take in its tail.", "The rest of the states lies in shells that aren't named, such as most elements' outer s, or in no orbital, as between the atoms. Most metals' empty p shells aren't projected on, so their neighbours' counts and shares take in part of that weight.", "These states are calculated without spin–orbit coupling, which would split In 5p and Pt 5d."], "structure": {"cell": {"a": 7.028, "c": 3.789}, "sites": [["Pt", "1a", 0, 0, 0], ["Pt", "2d", "1/3", "2/3", 0.5], ["In", "3f", 0.3948, 0, 0], ["Ga", "3g", 0.7385, 0, 0.5]], "relaxed_in": "r²SCAN", "starting_structure": "a calculated one from the Alexandria database"}, "values": {"filled_shells": {"Pt 5d": {"electrons_per_atom": 9.0, "centre_eV": -3.96, "lower_mark_eV": -5.7, "upper_mark_eV": -2.4}, "In 5s": {"electrons_per_atom": 1.1, "centre_eV": -5.91, "lower_mark_eV": -9.6, "upper_mark_eV": -1.1}, "In 5p": {"electrons_per_atom": 1.9, "centre_eV": -4.48, "lower_mark_eV": -9.1, "upper_mark_eV": -0.9}, "Ga 4s": {"electrons_per_atom": 1.2, "centre_eV": -6.58, "lower_mark_eV": -10.1, "upper_mark_eV": -1.3}, "Ga 4p": {"electrons_per_atom": 2.0, "centre_eV": -4.32, "lower_mark_eV": -8.6, "upper_mark_eV": -0.7}}, "states_at_the_fermi_level_per_eV_per_atom": 0.4, "mean_states_per_eV_per_atom_in_ranges_from_the_fermi_level": {"−1.5 to 0 eV": 0.33, "−0.3 to 0 eV": 0.34, "0 to 0.3 eV": 0.4, "0 to 1.5 eV": 0.39}, "shares_at_the_fermi_level_percent": {"Ga 4p": 28, "Pt 5d": 22, "In 5p": 19, "Ga 4s": 13, "In 5s": 10, "the rest": 9}, "states_at_the_fermi_level_per_eV_per_atom_of_its_element": {"Pt 5d": 0.26, "In 5s": 0.12, "In 5p": 0.23, "Ga 4s": 0.15, "Ga 4p": 0.33}}, "ground_state": {"method": "r²SCAN", "program": "our DFT code", "energy_above_hull_meV_per_atom": 121, "magnetic_order": "none"}, "notes_on_the_results": {"notes": ["Within 1.5 eV of the Fermi level the density of states, per eV and atom and averaged over about 0.1 eV, is highest (0.54) at +0.80 eV. Within 1.5 eV of the Fermi level it is lowest (0.25) at the upper end of that range."]}, "run_times": {"this_property": ["Our DFT code, r²SCAN single point with density of states (9 atoms, 324 k-points, 2,057-point k-mesh for the density of states): 42 s on 16 vCPUs (Intel Xeon)."]}}